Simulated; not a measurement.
{"formula": "FeNi14Rh", "space_group": "Amm2", "property": "magnetic ground state among collinear orders", "method": {"name": "r²SCAN", "program": "dft", "known_error": "On metals of V to Ni other than oxides and halides in our tests, it told rightly whether a magnet has a net moment or is an antiferromagnet in 82 of 96, made strong magnets' net moments 14% too large on average, and gave moments to 13 of 22 that have no magnetic order. Its competing phases and elements may have used any of our builds. Put on one zero, their energies agreed within 0.13 meV per atom in nine of ten, but about one magnetic run in fifty ended in another state."}, "notes": ["The moments are spins alone, and a site's is that within a sphere whose radius is about 0.4 of its atom's shortest bond.", "A label such as Ni1 counts that element's sites, in the structure's order.", "Moments that are too large can reverse the polarisation's sign, as they do in iron.", "r²SCAN puts the magnetic metals Cr, Fe and Co too low in energy beside many of their compounds, so one that has been made can seem unstable, most of all where that element is among its competing phases.", "In our tests r²SCAN made most magnetic metals' net moments too large, a few by over half. A weak moment can be several times too large, and even a large one may not be real."], "caution": "Some of these results are doubtful; see the notes after them.", "structure": {"cell": {"a": 8.129, "b": 4.973, "c": 8.625}, "sites": [["Fe", "2a", 0, 0, 0], ["Ni", "2b", 0.5, 0, 0.1677], ["Ni", "2b", 0.5, 0, 0.6674], ["Ni", "4c", 0.2504, 0, 0.835], ["Ni", "4c", 0.2535, 0, 0.3329], ["Ni", "4d", 0, 0.249, 0.2488], ["Ni", "4e", 0.5, 0.2504, 0.9165], ["Ni", "8f", 0.2541, 0.247, 0.0847], ["Rh", "2a", 0, 0, 0.4986]], "relaxed_in": "r²SCAN", "starting_structure": "a calculated one from the Alexandria database"}, "values": {"magnetic_order": "ferromagnetic", "kind_of_order_is_decided_in_this_method": true, "net_moment_μB_per_formula_unit": 14.1, "magnetisation_T": 0.94, "site_moments_μB": {"Fe": 3.15, "Ni1": 0.75, "Ni2": 0.81, "Ni3": 0.84, "Ni4": 0.81, "Ni5": 0.79, "Ni6": 0.82, "Ni7": 0.81, "Rh": 0.73}, "spin_polarisation_at_fermi_level_percent": -72, "list_of_orders": [{"order": "parallel spins", "energy_meV_per_magnetic_atom": 0}, {"order": "spins opposed in none of the Fe–Fe pairs at 4.98 Å and half at 8.13 Å", "energy_meV_per_magnetic_atom": 14.3}, {"order": "spins opposed in none of the Fe–Fe pairs at 4.98 Å and all at 8.13 Å", "energy_meV_per_magnetic_atom": 30}, {"order": "parallel spins on Fe with Ni1, Ni2, Ni3, Ni4, Ni5, Ni6 and Ni7 opposed", "energy_meV_per_magnetic_atom": 64}]}, "ground_state": {"method": "r²SCAN", "program": "dft", "energy_above_hull_meV_per_atom": 32}, "notes_on_the_results": {"notes": ["By their coarse meshes of k-points, the list's energies can be several meV off.", "The polarisation is averaged over about 0.1 eV, and is negative since it favours the minority spin.", "This is the lowest state found from nine collinear starts. The list's distances and energies, per Fe or Ni atom, are from rougher runs with fewer k-points, on the structure relaxed from parallel spins. With the two compared states relaxed and with the full k-points, the best other state of short period (spins opposed in none of the pairs at 4.98 Å and all at 8.13 Å) lies 30 meV per Fe or Ni atom higher. An order that turns over less often, as with two layers up and two down, or unevenly, as with one spin in four, lies closer to parallel spins, at +14.8 meV per Fe or Ni atom with the full k-points, but isn't counted as the best other state. The list leaves out further states, from +66 up.", "The ground state leaves out spin–orbit coupling, which is strong on Rh, and can change or remove the moments, and with them the order and any gap."]}}